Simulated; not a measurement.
{"property": "binding of a point defect to a dislocation", "host": "BAs", "host_structure": "zinc-blende", "dislocation": "90° Shockley partial", "burgers_vector": "1/6⟨112⟩, 1.95 Å long", "line": "⟨110⟩", "glide_plane": "{111}", "core": "B core", "form": "glide set, with the double-period reconstruction", "defect": "P in place of B", "series": ["Substitutes for B, and its vacancy, at the 90° Shockley partial (B core; double period) in BAs, by defect", "P in place of B at the dislocations of BAs, by dislocation"], "definition": "The defect's energy in the perfect crystal less that at its best place found at the core, each over the same cell without it, so that a positive value means attraction. The defect is defined by the atoms added and removed, and may take any shape. The main value has the Fermi level at the middle of each method's own gap, and on each side the charge that HSE06 makes stable there, among those found. The cores' own bands keep their filling. The guest has left its site and is bonded to B, as when it changes places with a neighbour, both at the core and in the perfect crystal. No start had the guest and that neighbour far apart, which may be lower still.", "cell": "A periodic cell of 576 atoms, 13.5 Å long along the line, has two straight dislocations of opposite sign, joined by a ribbon of intrinsic stacking fault. Each lies 17 Å from the nearest other, and the cell was strained to cancel its mean stress, except along the line. The two cores are chemically unlike, and can carry opposite charges, which shifts each one's electrostatic potential. One dislocation takes the defect.", "method": "Plane-wave PAW DFT in our DFT code, at 0 K, with no vibrations or spin–orbit coupling. Every run has a cutoff of 330 eV (the middle of its fade, and below the program's default for many elements), with our DFT code's larger frozen core for As, and Gaussian smearing of 0.01 eV. r²SCAN relaxed the structures, at its own lattice. The values in HSE06 and a dielectric-dependent r²SCAN hybrid (10.7% exact exchange, which is 1/ε∞ in r²SCAN) are single points on those. Each supercell's energy follows our DFT code's search for lower electronic states, magnetic ones included. The reference is a perfect supercell of 576 atoms with the same length along the line. Forces are under 0.02 eV/Å, at the k-point (¼, ¼, ¼). Charged cells have Kumagai and Oba's correction, with r²SCAN's static permittivity (a mean of 9.4), and the two cells are aligned by the potential at the atoms farthest from the cores. A charge counts only where our own test finds its carriers bound to the defect, and not spread through the cell or along a core. A carrier that only a hybrid's own relaxation would trap is missed.", "search": "At the core the learned potential PET-MAD made 66 relaxations, from unlike sites and from random leaps. At each charge of the main search another learned potential relaxed 46 starts. DFT relaxed 26 structures: the lowest of those and some sites picked for their strain or bonding, and at other charges its own lowest and some with a bond opened, and some in which the guest had changed places with a neighbour, on selected bonds only. The perfect crystal was searched likewise, with 12 in DFT, some from such a change of places.", "known_errors": "This kind of calculation missed its small check against measurements. In Si, r²SCAN binds neutral O 44% and neutral B 90% more strongly than measured, and neutral Au 53% more weakly, though measurements average over sites. A weaker check of sites, mostly against images of nitride alloys, passed with 9 of 10: in eight cases in GaN, AlN and diamond (four from one experiment) r²SCAN puts the solute on the observed side of the core, as its size alone would, and in GaN it picks the dislocation that gathers more Al, but not the one that gathers more Mg. Binding energies in other hosts, and the charge levels, are unchecked. In 15 repeats, a cell with 1.8 times the atoms changed r²SCAN's binding by 0.025 eV (3%) on average, and by up to 0.08 eV (20%) for a charged dopant in GaAs. In 5, a longer line changed it by 0.016 eV (1%) on average. In 29 random cases, two searches from different seeds, one twice as wide and neither with exchanges of atoms, gave main values within 0.05 eV in 25. For a vacancy and an interstitial in SiC they differed by 0.6 and 0.7 eV (19 and 66%). In 6 cases the energy at some charge differed by over 0.1 eV, so the other charges and the levels are less sure. On 67 bindings in 14 semiconductors, r²SCAN in VASP differed by 0.024 eV (2%) on average, and at most by 0.18 eV (43%), for Cu in InP. That leaves out five in which VASP ended in another spin state, and those in which it gave no value. In 58 tests of r²SCAN, PBEsol and RPBE on small cells, these settings gave forces within 0.5% of those at 600 eV with the default cores.", "doubts": ["A charged defect's binding here includes the electrostatic potential of a charged line, which depends on the distance to the other core, and in a real crystal on its screening.", "Some of these results are doubtful; see the notes after them."], "charge": {"at_the_core": 2, "in_the_perfect_crystal": 1}, "binding_energy_eV": {"r²SCAN": 2.2, "HSE06": 2.41, "dielectric-dependent r²SCAN hybrid": 2.33}, "agreement": "All find attraction. They span 0.21 eV, or 9% of their mean size.", "by_charge": {"+2": {"r²SCAN at the core": "3 B + 1 As at 1.92–2.34 Å, 0.0 μB", "r²SCAN in the perfect crystal": "3 B + 1 As at 1.97–2.28 Å, 0.0 μB", "binding_eV": {"r²SCAN": 2.51, "HSE06": 2.58}}, "+1": {"r²SCAN at the core": "changes the other dislocation's bonds, probably by passing carriers to it", "r²SCAN in the perfect crystal": "3 B + 1 As at 1.95–2.36 Å, 1.0 μB"}, "0": {"r²SCAN at the core": "changes the other dislocation's bonds, probably by passing carriers to it", "r²SCAN in the perfect crystal": "3 B + 1 As at 1.94–2.43 Å, 0.0 μB"}, "−1": {"r²SCAN at the core": "changes the other dislocation's bonds, probably by passing carriers to it", "r²SCAN in the perfect crystal": "leaves electrons in a band"}, "−2": {"r²SCAN at the core": "not calculated", "r²SCAN in the perfect crystal": "leaves electrons in a band"}}, "charge_levels": {"about": "Transitions between the charges that count, in eV above the perfect crystal's valence edge, so with no shallow, hydrogen-like ones. HSE06 has only the charges that r²SCAN makes stable, or nearly so, in or near its gap, at the core or in the crystal. The core's are given only within the window in which the clean core stays neutral, as judged by the clean array's bands and by opening a bond to trap two carriers.", "r²SCAN": {"crystal's_gap": 1.4, "in_the_perfect_crystal": {"+2/+1": 0.39, "+1/0": 0.86}, "window": [0.11, 0.54], "at_the_core": "none found", "binding_eV_with_the_Fermi_level_at_the_window's_ends": [2.51, 2.36]}, "HSE06": {"crystal's_gap": 1.84, "in_the_perfect_crystal": {"+2/+1": 0.75, "+1/0": 1.21}, "window": [0.13, 0.98], "at_the_core": "none found", "binding_eV_with_the_Fermi_level_at_the_window's_ends": [2.58, 2.35]}}, "structures_in_r²SCAN": {"about": "Of the main states. Atoms are given in Å from the guest, with z along the line, and at the core y normal to {111}. The crystal's nearest neighbours are 2.07 Å apart. A Löwdin charge depends on its basis, and suits only a comparison of the two places.", "clean_core": {"period_ang": 6.77, "in_6.77_ang_of_line": {"rings_of_3_4_5_or_7_atoms": {"5": 4, "7": 8}, "atoms_without_their_four_usual_neighbours": {"B bonded to 3 As and 1 B": 4}}, "shortest_and_longest_bonds_ang": {"B–As": [2.0, 2.22], "B–B": [1.79, 1.79]}, "least_and_greatest_bond_angle_deg": [91, 134]}, "at_the_core": {"ang_from_the_core's_middle": 2.4, "side": "the extra half-plane's (compressed)", "clean_site's_Voronoi_volume_percent_over_the_crystal's": -6.4, "clean_site's_neighbours": {"As": 3, "B": 1}, "electron's_potential_energy_at_the_clean_site_over_the_far_atoms'_eV": 0.92, "nearest_atoms": "3 B + 1 As at 1.92–2.34 Å", "ang_off_its_site": 2.36, "host_atoms_that_moved_over_0.3_bonds": 1, "Lowdin_charge_e": 0.61, "moment_added_to_the_cell_muB": 0.0, "charge_correction_eV": 0.34, "shape": "The guest has left its site and is bonded to B, as when it changes places with a neighbour. The clean site is the one that it has left.", "atoms": ["P 0.00 0.00 0.00", "B 1.83 0.55 0.12", "B -0.94 0.50 -1.62", "B -0.94 0.53 1.67", "As 0.60 -2.20 -0.54", "As -0.99 2.54 -1.61", "As 2.78 -0.16 -1.55", "As 1.90 2.57 0.13", "As -2.81 -0.27 -1.55", "As -0.97 2.56 1.75", "As 2.71 -0.27 1.82", "As -2.83 -0.20 1.82", "As -0.11 -0.22 3.37", "As -0.11 -0.24 -3.38", "B 2.53 -2.18 -1.35", "As 0.58 -3.09 1.75", "B 0.95 3.19 -1.58", "B -0.76 -2.18 2.91"]}, "in_the_perfect_crystal": {"nearest_atoms": "3 B + 1 As at 1.95–2.36 Å", "ang_off_its_site": 2.47, "host_atoms_that_moved_over_0.3_bonds": 1, "Lowdin_charge_e": 0.57, "moment_added_to_the_cell_muB": 1.0, "guest's_Hirshfeld_moment_muB": 0.19, "charge_correction_eV": 0.09, "shape": "The guest has left its site and is bonded to B, as when it changes places with a neighbour.", "atoms": ["P 0.00 0.00 0.00", "B 1.92 0.35 0.00", "B -0.96 0.35 -1.66", "B -0.96 0.35 1.66", "As 0.00 -2.36 0.00", "As 1.97 2.41 0.00", "As -0.99 2.42 1.70", "As -0.99 2.42 -1.70", "As 2.91 -0.39 1.69", "As 2.91 -0.39 -1.69", "As 0.01 -0.39 -3.37", "As 0.01 -0.39 3.37", "As -2.92 -0.39 -1.68", "As -2.92 -0.39 1.68", "B 0.98 3.08 -1.70", "B 0.98 3.08 1.70", "B -1.96 3.08 0.00"]}}, "notes_on_the_results": {"doubts": ["In r²SCAN the clean cell would itself take up charge at that Fermi level, so the neutral line isn't the true reference there."]}, "run_times": ["r²SCAN relaxation of the host alone in the dipole's cell, with a search for lower electronic states, in our DFT code (576 atoms): 20 s on one H100.", "a search of a defect's sites and shapes, with the learned potential PET-MAD, 2 runs (576 atoms): 225 to 317 s each on 16 vCPUs (AMD EPYC).", "r²SCAN relaxation of the defect in the dipole's cell, with a search for lower electronic states, in our DFT code, 26 runs (576 atoms): 21 to 84 s each on one H100.", "relaxations with a learned potential, and not DFT, 10 runs (576 atoms): 3 to 12 s each on one shared H100.", "r²SCAN relaxation of the host after the guest has left, in the dipole's cell, with a search for lower electronic states, in our DFT code (576 atoms): 21 s on one H100.", "HSE06 single point of the defect in the dipole's cell, with a search for lower electronic states, in our DFT code (576 atoms): 34 s on one H100.", "HSE06 single point of the host alone in the dipole's cell, with a search for lower electronic states, in our DFT code (576 atoms): 34 s on one H100.", "r²SCAN relaxation of carriers that the clean core traps, in the dipole's cell, with a search for lower electronic states, in our DFT code, 2 runs (576 atoms): 23 to 40 s each on one H100.", "dielectric-dependent r²SCAN hybrid single point of the defect in the dipole's cell, with a search for lower electronic states, in our DFT code (576 atoms): 42 s on one H100.", "dielectric-dependent r²SCAN hybrid single point of the host alone in the dipole's cell, with a search for lower electronic states, in our DFT code (576 atoms): 42 s on one H100.", "r²SCAN relaxation of the host alone in the perfect supercell, with a search for lower electronic states, in our DFT code (576 atoms): 20 s on one H100.", "r²SCAN relaxation of the defect in the perfect supercell, with a search for lower electronic states, in our DFT code, 12 runs (576 atoms): 20 to 54 s each on one H100.", "HSE06 single point of the defect in the perfect supercell, with a search for lower electronic states, in our DFT code, 3 runs (576 atoms): 35 to 38 s each on one H100.", "HSE06 single point of the host alone in the perfect supercell, with a search for lower electronic states, in our DFT code (576 atoms): 38 s on one H100.", "dielectric-dependent r²SCAN hybrid single point of the defect in the perfect supercell, with a search for lower electronic states, in our DFT code (576 atoms): 49 s on one H100.", "dielectric-dependent r²SCAN hybrid single point of the host alone in the perfect supercell, with a search for lower electronic states, in our DFT code (576 atoms): 47 s on one H100."]}